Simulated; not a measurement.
{"formula": "PbMoO4", "space_group": "I4_1/a", "property": "the elastic constants, and the bulk, shear and Young's moduli", "method": {"name": "small strains, starting from the crystal as relaxed in vdW-DF2", "program": "VASP 6.6.1", "run_in": "vdW-DF2", "as_run": ["VASP strained the relaxed crystal, in vdW-DF2."], "in_general": "The cell is strained slightly along each independent direction, its atoms are relaxed, and the elastic constants are read from the stresses, in the ground state's own method and magnetic order. The moduli are Hill's means for a dense polycrystal at 0 K. They say how a perfect crystal gives at first, and nothing of when it yields or breaks. Our DFT code, VASP or ABINIT gives the forces and stresses, and our own scripts fit the constants to them. Outside our DFT code they also relax the atoms, and they correct VASP's stress for its cutoff."}, "notes": ["VASP strained the relaxed crystal, in vdW-DF2."], "values": {"bulk_modulus_in_GPa": 65, "shear_modulus_in_GPa": 24, "Young's_modulus_in_GPa": 65}, "structure": {"origin_choice": 2, "cell": {"a": 5.589, "c": 12.519}, "sites": [["Pb", "4a", 0, 0.25, 0.125], ["Mo", "4b", 0, 0.25, 0.625], ["O", "16f", 0.1343, 0.0154, 0.7047]], "relaxed_in": "vdW-DF2", "starting_structure": "a measured one from the Crystallography Open Database"}, "notes_on_the_results": {"notes": ["Elastic constants in GPa (atoms relaxed under strains of about 1%, x along a and y in the plane of a and b): C₁₁ = 97.6, C₁₂ = 57.7, C₁₃ = 47.7, C₃₃ = 85.8, C₄₄ = 25.0, C₆₆ = 34.1, C₁₆ = −9.7.", "A polycrystal, by Hill's mean: bulk modulus 64.9 GPa, shear modulus 24.2 GPa, Young's modulus 64.5 GPa, Poisson's ratio 0.33."]}, "run_times": {"this_calculation": ["The learned potential PET-OMat, finite-difference Hessian to precondition DFT's relaxation, 5 runs (12 atoms): 9 to 11 s each on 4 vCPUs (AMD EPYC), summing to 49 s.", "VASP, vdW-DF2 relaxation in a fixed cell for the elastic constants, 5 runs (12 atoms, 128 k-points): from 93 s (1 step) to 27 min (9 steps) on 16 vCPUs (AMD EPYC), summing to 72 min.", "Together these used 19 vCPU-hours."]}}